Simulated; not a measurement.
{"formula": "CoAs2O6", "space_group": "P-31m", "property": "orbital make-up of the electronic states", "method": {"name": "r²SCAN+U (U = 2.3 eV on Co), with Löwdin's projections of the states", "program": "our DFT code", "known_error": "In our tests on eleven compounds of Cr to Ni, VASP's U, which acts on other orbitals than our DFT code's, gave the d states 1 to 9 points more of the valence edge, in one made the lowest empty state another band's, and moved the d states' centre up by up to 0.4 eV and the anion's p down by up to 0.6 in the five where those were compared, while another choice of orbitals often changes a share by 10 to 60% of itself."}, "notes": ["Our DFT code projects the states on free atoms' orbitals, made orthogonal by Löwdin's method, and our own script averages over energy, so counts and shares are approximate.", "A shell's centre is the mean energy of the middle 80% of its filled states, over all its element's atoms, and its marks are the means around their 10% and 90% points. Its count includes its share of the bonds, so a formally empty shell has one too.", "What a shell has below the lowest energy that is counted, as in the 2s bands of N, O and F, is left out, so its count can be short.", "Energies are from the valence-band top, and states are counted down to −12 eV, or −17 for As 4s. A shell may have gaps between its marks, so its centre is a mean and needn't be a level. Weight in a distant band can pull a mark far out, and the centre too.", "The U lowers the filled states of the shell that it acts on and raises the empty ones, so these figures depend on its size.", "The shares of the highest filled and the lowest empty state are means over any states that are degenerate with them. Those within 0.3 eV can differ, since a flatter band nearby can outweigh that state.", "The remaining notes are on the crystal's structure and ground state.", "In our tests on oxides, the gap in r²SCAN with a U missed measured ones by 0.5 eV on average, and was about as often too wide as too narrow.", "r²SCAN+U can choose the wrong magnetic order, or give one to a crystal that really has none."], "caution": "Some of these results are doubtful; see the notes after them.", "values": {"filled_shells": {"Co 3d": {"electrons_per_atom": 7.2, "centre_eV": -2.15, "lower_mark_eV": -4.7, "upper_mark_eV": -0.1}, "As 4s": {"electrons_per_atom": 0.7, "centre_eV": -10.02, "lower_mark_eV": -11.6, "upper_mark_eV": -7.6}, "As 4p": {"electrons_per_atom": 1.2, "centre_eV": -5.93, "lower_mark_eV": -7.3, "upper_mark_eV": -3.5}, "O 2p": {"electrons_per_atom": 5.0, "centre_eV": -3.25, "lower_mark_eV": -7.3, "upper_mark_eV": -0.8}}, "shares_within_0.3_eV_of_the_valence_band_top_percent": {"Co 3d": 69, "O 2p": 29, "the rest": 1}, "shares_within_0.3_eV_of_the_conduction_band_bottom_percent": {"As 4s": 33, "O 2p": 20, "Co 3d": 4, "the rest": 42}, "shares_of_the_highest_filled_state_percent": {"Co 3d": 59, "O 2p": 40, "the rest": 1}, "shares_of_the_lowest_empty_state_percent": {"As 4s": 34, "O 2p": 17, "Co 3d": 2, "the rest": 47}}, "structure": {"cell": {"a": 4.789, "c": 4.503}, "sites": [["Co", "1a", 0, 0, 0], ["As", "2d", "1/3", "2/3", 0.5], ["O", "6k", 0.3638, 0, 0.276]], "relaxed_in": "r²SCAN+U (U = 2.3 eV on Co)", "starting_structure": "a calculated one from the Materials Project"}, "ground_state": {"method": "r²SCAN+U", "program": "our DFT code", "energy_above_hull_meV_per_atom": 0, "magnetic_order": "antiferromagnetic"}, "notes_on_the_results": {"notes": ["The rest of the states lies in shells that aren't named, such as most elements' outer s, or in no orbital, as between the atoms. At the conduction-band bottom it is so large that the named shells are a poor description. Most metals' empty p shells aren't projected on, so their neighbours' counts and shares take in part of that weight.", "The remaining notes are on the crystal's structure and ground state.", "The electrons with a U may settle in several states, and this is the lowest that a search found in this cell."]}, "run_times": {"this_property": ["Our DFT code, r²SCAN+U single point with density of states (18 atoms, 108 k-points, 1,176-point k-mesh for the density of states, spin-polarised): 14 s on 16 vCPUs (AMD EPYC)."]}}